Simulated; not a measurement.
{"formula": "ScMgPtGa", "space_group": "F-43m", "property": "band gap", "method": {"name": "HSE06, without phonons or spin–orbit coupling", "program": "dft", "known_error": "In our tests HSE06 closed several narrow gaps, of up to 0.3 eV, and an optical one of 0.75 eV. A zero can also be false where the real crystal has a lower symmetry."}, "values": {"band_gap_eV": 0.0, "band_gap_with_spin_orbit_eV": null}, "structure": {"cell": {"a": 6.505}, "sites": [["Sc", "4a", 0, 0, 0], ["Mg", "4b", 0.5, 0.5, 0.5], ["Pt", "4c", 0.25, 0.25, 0.25], ["Ga", "4d", 0.75, 0.75, 0.75]], "relaxed_in": "r²SCAN", "starting_structure": "a calculated one from the Alexandria database"}, "ground_state": {"method": "r²SCAN", "program": "dft", "energy_above_hull_meV_per_atom": 84, "band_gap_eV": 0.0, "band_gap_with_spin_orbit_eV": 0.0, "magnetic_order": "none"}, "notes_on_the_results": {"notes": ["HSE06 with spin–orbit coupling wasn't run, since so plain a metal would have no gap with it either."]}, "run_times": {"this_property": ["HSE06 single point with band energies (4 atoms, 6×6×6 k-mesh, bands at 2 k-points): 12 s on 16 vCPUs (AMD EPYC)."]}}